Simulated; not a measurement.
{"formula": "CuAl3", "space_group": "Pnma", "property": "Bader charges", "method": {"name": "r²SCAN, with Bader's analysis of the density", "program": "our DFT code", "known_error": "In our tests on over 100 crystals, our DFT code's and VASP's mean charges of an element differed by 0.01 e in the median, and by about 0.3 e at most, in perchlorates, where our DFT code's match a calculation with all the electrons."}, "notes": ["Sites are numbered by element in the order of the structure's list, and are given only where an element's atoms differ by 0.05 e or more.", "A Bader charge is not an oxidation state: in a salt it's usually smaller, and in an alloy it also counts how the atoms share the space.", "Our own script averages the atoms' charges, and gives any maximum of the density on a bond between two like atoms of a non-metal or metalloid to those atoms.", "Electrons between the atoms, as in an electride, count as an atom's unless the density has a maximum there."], "caution": "The crystal's structure or ground state is in some doubt; see the notes after the results.", "values": {"mean_charges_e": {"Cu": -3.07, "Al": 1.02}, "charges_of_unlike_sites_e": {"Al1": 0.85, "Al2": 1.11}, "mean_basin_volumes_Å3": {"Cu": 25.8, "Al": 11.6}}, "structure": {"cell": {"a": 6.391, "b": 7.555, "c": 5.021}, "sites": [["Cu", "4c", 0.1256, 0.25, 0.0548], ["Al", "4c", 0.0051, 0.25, 0.579], ["Al", "8d", 0.1758, 0.5456, 0.8475]], "relaxed_in": "r²SCAN", "starting_structure": "a calculated one from the Alexandria database"}, "ground_state": {"method": "r²SCAN", "program": "our DFT code", "energy_above_hull_meV_per_atom": 75, "magnetic_order": "none"}, "notes_on_the_results": {"notes": ["The remaining notes are on the crystal's structure and ground state.", "Another structure of this formula, one from the Materials Project in space group P4/mmm, lies 11 meV per atom below the crystal."]}, "run_times": {"this_property": ["Our DFT code, r²SCAN single point with Bader charges (16 atoms, 360 k-points): 22 s on 16 vCPUs (AMD EPYC)."]}}